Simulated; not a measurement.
{"formula": "Ag2PuS3", "space_group": "Immm", "property": "band gap", "method": {"name": "HSE06, without phonons or spin–orbit coupling", "program": "dft", "known_error": "In our tests HSE06 left no gap in two magnets that are measured to have one of about 1 eV or more."}, "notes": ["The calculation keeps the crystal's symmetry, so it could miss a gap that needs orbitals or charges to order, or atoms to pair.", "The remaining notes are on the crystal's structure and ground state.", "A partly filled 5f shell has several states in r²SCAN, and a calculation can end in one that is up to 0.1 eV per atom above the lowest, with another gap and another ranking of the magnetic orders.", "r²SCAN puts the filled 5f levels of plutonium too high and the empty ones too low, which can close a gap, and then makes its magnetic order unreliable.", "r²SCAN can give a metal moments that are too large, or that the real one lacks, and can choose the wrong order."], "caution": "The crystal's structure or ground state is in some doubt; see the notes after the results.", "structure": {"cell": {"a": 4.07, "b": 5.395, "c": 11.346}, "sites": [["Ag", "4i", 0, 0, 0.3419], ["Pu", "2a", 0, 0, 0], ["S", "2d", 0.5, 0, 0.5], ["S", "4j", 0.5, 0, 0.1612]], "relaxed_in": "r²SCAN", "starting_structure": "a calculated one from the Alexandria database"}, "values": {"band_gap_eV": 0.0}, "ground_state": {"method": "r²SCAN", "program": "dft", "energy_above_hull_meV_per_atom": 17, "band_gap_eV": 0.0, "band_gap_with_spin_orbit_eV": 0.0, "magnetic_order": "ferromagnetic", "kind_of_order_is_decided_in_this_method": false}, "notes_on_the_results": {"notes": ["It isn't counted as a half-metal in HSE06: the minority spin has a gap of 2.31 eV, but the Fermi level lies at or beyond its lower edge.", "The remaining notes are on the crystal's structure and ground state.", "The ground state's moments on plutonium are the spins alone, without the orbital moments that spin–orbit coupling brings. The real moments on plutonium, and their order, may be quite different, or they may vanish.", "The magnetic order is undecided, since the lowest states are too close to rank with confidence."]}, "run_times": {"this_property": ["HSE06 single point with band energies, 4 runs (6 atoms, 135 k-points, spin-polarised): from 8.0 min (bands at 14 k-points) to 15 min (bands at 15 k-points) on 16 vCPUs (Intel Xeon), summing to 41 min.", "PBEsol+U single point, 3 runs (6 atoms, 32 k-points, spin-polarised): 6 to 10 s each on 4 vCPUs (Intel Xeon), summing to 24 s.", "PBEsol+U search for the lowest filling of the orbitals (6 atoms, 32 k-points, spin-polarised, light settings): 29 s on 4 vCPUs (Intel Xeon).", "Together these used 11 vCPU-hours."]}}